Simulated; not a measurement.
{"material": "amorphous Zr₇₇Hf₂₃ oxynitride with 24% N", "family": "amorphous high-κ oxides", "design": {"base": "Zr", "second": "Hf", "second_percent": 23, "third": null, "third_percent": 0, "fourth": null, "fourth_percent": 0, "nitrogen": 24}, "nominal_atomic_percent": {"Hf": 8.26, "N": 15.38, "O": 48.72, "Zr": 27.64}, "method": "One cell of this glass, which learned potentials quenched from the melt and DFT then relaxed. One cell's values scatter about the glass's. Springs kept the hot anions from pairing. So fast a quench leaves more disorder than a real glass has, and the composition may really crystallise or unmix. VASP then calculated the cells in r²SCAN+rVV10 at one k-point, without spin. A cell counts as relaxed if no force is over 0.15 eV/Å. A learned potential proposes how the ions follow a strain or a field, and directions in which it slides are pinned. That can leave one cell's modulus a fifth too high. The moduli are Voigt's averages, an upper bound. Neighbours are counted within 1.32 times the cation's usual distance to its three nearest anions, and their means are over the cations. The mean bond length averages each kind of bond's median. The formation energy is from the elements' crystals and molecules, whose runs had their own cutoff and k-meshes, with no correction. The electrons' responses are plain r²SCAN's. The spectrum is of independent electrons on a finer mesh, with the empty bands raised by HSE06's shift. Tauc's line is fitted where α is 30,000 to 200,000 per cm, and no gap is given where it ends well below the cells' lowest transitions. The index is at 633 nm, from ε∞ in a finite field, with that spectrum's dispersion.", "check_against_measurements": {"summary": "Against measurements on dense films and bulk glasses of oxides and oxynitrides, this method's mean error, and its root-mean-square error in a change, were: density 1% low and 5% (45 cases); Young's modulus 18% low and 21% (29 cases); index 1% high and 3% (34 cases); dielectric constant κ 3% low and 37% (76 cases); Tauc gap 13% low and 23% (31 cases, and 1 with no value). Over amorphous materials of all sorts, they were 1% high and 2% for 50 bond lengths, and 1% high and 13% for 53 coordination numbers. No formation energy or thermal conductivity was compared.", "properties": {"density": {"bar": "met", "least_change_taken_as_resolved": "12%"}, "Young's modulus": {"bar": "missed, with an error in a change of 21% (23% among films), against a bar of 11% and 64% for predicting no change", "least_change_taken_as_resolved": "26%"}, "refractive index": {"bar": "missed, with an error in a change of 4.1% among films, against a bar of 3.5% and 19% for predicting no change", "least_change_taken_as_resolved": "7%"}, "dielectric constant κ": {"bar": "missed, with an error in a change of 37% (45% among films), against a bar of 15% and 90% for predicting no change", "least_change_taken_as_resolved": "57%"}, "Tauc gap": {"bar": "missed, with an error in a change of 23%, against a bar of 9% and 39% for predicting no change", "least_change_taken_as_resolved": "26%"}, "mean bond length": {"bar": "missed, with an error in a change of 2.7% among films, against a bar of 2% and 22% for predicting no change", "least_change_taken_as_resolved": "4%"}, "mean coordination number": {"bar": "missed, with an error in a change of 13% (15% among films), against a bar of 10% and 69% for predicting no change", "least_change_taken_as_resolved": "17%"}}}, "known_limit": "In the comparison with measurements, five of nine films with much La or Zr had a calculated κ of 1.6 to 1.8 times the measured one, though two of LaLuO₃ had a third too little. So a rise in κ that comes from adding either may not be real.", "atoms_in_the_cell": {"Hf": 8, "N": 16, "O": 50, "Zr": 29}, "density_g_per_cm3": 6.562, "youngs_modulus_gpa": 150.611, "mean_coordination": 6.189, "mean_bond_length_angstrom": 2.141, "formation_energy_ev_per_atom": -3.147, "static_dielectric_constant": 25.129, "refractive_index": 2.405, "tauc_gap_ev": 3.701, "bulk_modulus_gpa": 131.664, "shear_modulus_gpa": 57.514, "electronic_dielectric_constant": 5.476, "hse06_gap_between_levels_at_gamma_ev": 3.78, "failures": [], "structure_from_the_learned_potential": {"cubic_cell_side_angstrom": 10.891, "positions_angstrom": {"Hf": [[3.095, 2.007, 1.568], [7.882, 1.453, 7.701], [5.892, 5.137, 1.632], [4.027, 5.171, 7.837], [5.627, 7.89, 6.301], [4.923, 0.53, 6.85], [3.033, 4.976, 0.018], [3.746, 8.08, 1.593]], "N": [[1.557, 0.748, 0.841], [2.196, 8.807, 0.372], [7.586, 10.204, 7.374], [2.302, 8.896, 8.593], [9.616, 2.052, 1.388], [5.322, 9.214, 2.476], [6.399, 2.118, 6.365], [4.517, 6.476, 0.325], [6.333, 1.149, 9.087], [9.911, 5.641, 5.456], [3.428, 3.64, 9.388], [10.135, 8.756, 9.265], [10.184, 3.302, 10.015], [1.998, 4.825, 4.557], [4.706, 9.572, 10.462], [10.313, 4.65, 2.152]], "O": [[7.979, 5.79, 7.859], [8.655, 6.59, 3.311], [1.232, 1.03, 9.106], [2.934, 6.393, 6.567], [9.233, 0.804, 6.078], [3.528, 3.562, 6.737], [3.584, 0.944, 8.241], [5.835, 4.253, 8.436], [5.406, 5.752, 6.036], [7.444, 9.973, 0.406], [10.636, 7.712, 0.801], [5.45, 6.41, 3.158], [4.404, 1.422, 5.012], [10.304, 2.816, 4.272], [3.246, 10.385, 5.863], [6.825, 4.253, 10.731], [7.501, 4.129, 2.339], [2.765, 6.611, 2.626], [5.373, 6.85, 8.275], [7.412, 8.061, 9.553], [8.294, 9.43, 3.165], [2.845, 6.221, 9.18], [10.758, 0.146, 3.338], [0.809, 7.627, 5.727], [7.162, 6.793, 1.08], [1.272, 5.929, 0.194], [7.152, 7.973, 5.056], [4.587, 3.904, 3.903], [4.154, 1.21, 0.001], [0.746, 3.962, 7.562], [7.335, 3.993, 4.814], [9.948, 10.303, 0.773], [4.056, 8.044, 5.077], [8.986, 5.731, 10.24], [9.395, 0.663, 8.934], [0.235, 6.338, 8.24], [2.045, 1.858, 3.378], [1.622, 1.908, 6.084], [5.759, 10.078, 5.367], [5.039, 9.312, 7.778], [1.971, 3.684, 1.403], [7.52, 0.963, 3.832], [8.642, 3.343, 7.55], [0.274, 7.999, 3.159], [6.886, 1.433, 1.219], [0.645, 10.279, 6.542], [4.547, 3.654, 0.994], [9.358, 9.068, 5.856], [2.606, 9.527, 2.963], [4.56, 0.965, 2.612]], "Zr": [[10.581, 1.346, 10.455], [6.993, 6.079, 9.6], [2.144, 2.509, 8.036], [0.942, 5.595, 6.229], [7.032, 4.364, 6.746], [2.891, 3.007, 4.849], [0.721, 6.295, 2.079], [9.835, 9.945, 7.669], [5.559, 10.797, 1.064], [8.905, 4.006, 0.662], [6.985, 7.822, 2.878], [0.104, 0.954, 5.154], [6.118, 2.403, 4.293], [6.563, 9.919, 9.165], [4.027, 7.962, 9.39], [7.796, 10.217, 5.172], [2.692, 10.683, 10.05], [9.885, 4.717, 8.562], [0.823, 9.698, 1.849], [4.135, 10.305, 3.987], [0.913, 7.565, 9.729], [2.194, 8.844, 6.529], [9.852, 7.575, 4.678], [5.35, 2.805, 9.983], [0.317, 2.74, 2.459], [8.473, 0.432, 1.976], [3.767, 5.958, 4.47], [9.063, 4.605, 3.906], [8.981, 8.511, 10.881]]}}, "structure_relaxed_by_dft": {"cubic_cell_side_angstrom": 10.886, "positions_angstrom": {"Hf": [[3.121, 2.025, 1.579], [7.899, 1.48, 7.697], [5.88, 5.108, 1.643], [3.994, 5.186, 7.848], [5.624, 7.899, 6.3], [4.921, 0.529, 6.851], [3.017, 4.993, 0.033], [3.798, 8.083, 1.566]], "N": [[1.586, 0.741, 0.826], [2.23, 8.786, 0.346], [7.568, 10.21, 7.37], [2.291, 8.903, 8.58], [9.632, 2.05, 1.38], [5.35, 9.224, 2.483], [6.374, 2.129, 6.371], [4.579, 6.456, 0.278], [6.373, 1.157, 9.113], [9.894, 5.646, 5.452], [3.39, 3.667, 9.385], [10.103, 8.718, 9.259], [10.093, 3.272, 9.967], [1.998, 4.828, 4.535], [4.725, 9.574, 10.484], [10.309, 4.63, 2.159]], "O": [[7.935, 5.774, 7.883], [8.647, 6.562, 3.304], [1.213, 1.015, 9.069], [2.912, 6.406, 6.569], [9.232, 0.8, 6.095], [3.499, 3.586, 6.735], [3.62, 1.012, 8.265], [5.79, 4.254, 8.434], [5.385, 5.76, 6.021], [7.468, 9.961, 0.442], [10.665, 7.732, 0.817], [5.434, 6.425, 3.133], [4.408, 1.423, 5.012], [10.294, 2.811, 4.277], [3.245, 10.393, 5.871], [6.807, 4.24, 10.734], [7.487, 4.11, 2.346], [2.787, 6.572, 2.552], [5.35, 6.853, 8.254], [7.386, 8.057, 9.565], [8.351, 9.383, 3.186], [2.826, 6.255, 9.201], [10.74, 0.161, 3.307], [0.778, 7.633, 5.721], [7.175, 6.778, 1.084], [1.22, 5.896, 0.174], [7.154, 7.961, 5.055], [4.586, 3.902, 3.869], [4.169, 1.212, 0.017], [0.713, 3.968, 7.553], [7.318, 3.982, 4.812], [9.972, 10.294, 0.757], [4.046, 8.045, 5.074], [8.969, 5.74, 10.252], [9.378, 0.628, 8.935], [0.233, 6.333, 8.221], [2.062, 1.846, 3.377], [1.615, 1.916, 6.073], [5.749, 10.053, 5.381], [5.038, 9.316, 7.789], [1.965, 3.682, 1.408], [7.539, 0.937, 3.855], [8.63, 3.36, 7.486], [0.293, 7.979, 3.161], [6.932, 1.441, 1.28], [0.647, 10.271, 6.513], [4.527, 3.657, 0.984], [9.35, 9.058, 5.869], [2.637, 9.492, 2.935], [4.588, 0.984, 2.622]], "Zr": [[10.566, 1.321, 10.439], [6.938, 6.097, 9.637], [2.106, 2.53, 8.023], [0.929, 5.606, 6.227], [6.985, 4.365, 6.735], [2.904, 3.007, 4.852], [0.727, 6.266, 2.083], [9.847, 9.926, 7.665], [5.603, 10.816, 1.086], [8.886, 3.99, 0.661], [7.003, 7.809, 2.879], [0.102, 0.95, 5.144], [6.131, 2.385, 4.266], [6.572, 9.931, 9.183], [4.03, 7.987, 9.374], [7.784, 10.195, 5.194], [2.706, 10.722, 10.041], [9.828, 4.746, 8.544], [0.848, 9.659, 1.829], [4.136, 10.3, 3.992], [0.914, 7.547, 9.727], [2.191, 8.83, 6.518], [9.832, 7.589, 4.655], [5.331, 2.804, 9.951], [0.325, 2.728, 2.466], [8.526, 0.417, 2.013], [3.766, 5.961, 4.445], [9.05, 4.588, 3.913], [8.977, 8.473, 0.013]]}}, "run_times": ["melt and quench on the learned potential PET-MAD-S 1.6 (with VASP's single points, to correct its pressure), 6 runs (95 to 103 atoms): 5,321 to 11,198 s each on 4 vCPUs (AMD EPYC).", "r²SCAN+rVV10 relaxation in VASP, 6 runs (95 to 103 atoms): 570 to 773 s each on 16 vCPUs (AMD EPYC).", "r²SCAN response to a field in VASP, 4 runs (103 atoms): 1,091 to 2,856 s each on 16 vCPUs (AMD EPYC, Intel Xeon).", "r²SCAN+rVV10 force constants in VASP, 4 runs (103 atoms): 451 to 1,231 s each on 16 vCPUs (AMD EPYC, Intel Xeon).", "r²SCAN+rVV10 elastic constants in VASP, 6 runs (95 to 103 atoms): 957 to 1,666 s each on 16 vCPUs (AMD EPYC, Intel Xeon).", "HSE06 levels in VASP, 4 runs (103 atoms): 175 to 405 s each on 16 vCPUs (AMD EPYC, Intel Xeon).", "r²SCAN optical spectrum in VASP, 4 runs (103 atoms): 947 to 1,400 s each on 16 vCPUs (AMD EPYC, Intel Xeon)."]}